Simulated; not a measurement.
{"formula": "LiGdPt4", "space_group": "F-43m", "property": "Bader charges", "method": {"name": "r²SCAN, with Bader's analysis of the density", "program": "our DFT code", "known_error": "In our tests on over 100 crystals, our DFT code's and VASP's mean charges of an element differed by 0.01 e in the median, and by about 0.3 e at most, in perchlorates, where our DFT code's match a calculation with all the electrons."}, "notes": ["A Bader charge is not an oxidation state: in a salt it's usually smaller, and in an alloy it also counts how the atoms share the space.", "Our own script averages the atoms' charges, and gives any maximum of the density on a bond between two like atoms of a non-metal or metalloid to those atoms.", "Electrons between the atoms, as in an electride, count as an atom's unless the density has a maximum there.", "The values leave out spin–orbit coupling.", "The remaining notes are on the crystal's structure and ground state.", "r²SCAN can choose the wrong magnetic order in a metal."], "structure": {"cell": {"a": 7.53}, "sites": [["Li", "4a", 0, 0, 0], ["Gd", "4c", 0.25, 0.25, 0.25], ["Pt", "16e", 0.6255, 0.6255, 0.6255]], "relaxed_in": "r²SCAN", "starting_structure": "a calculated one from the Open Quantum Materials Database"}, "values": {"mean_charges_e": {"Li": 0.89, "Gd": 1.74, "Pt": -0.66}, "mean_basin_volumes_Å3": {"Li": 3.9, "Gd": 16.7, "Pt": 21.5}}, "ground_state": {"method": "r²SCAN", "program": "our DFT code", "energy_above_hull_meV_per_atom": 0, "magnetic_order": "ferromagnetic"}, "run_times": {"this_property": ["Our DFT code, r²SCAN single point with Bader charges (6 atoms, 1,024 k-points, spin-polarised): 89 s on 4 vCPUs (Intel Xeon)."]}}